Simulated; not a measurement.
{"formula": "InV2O6", "space_group": "P-1", "property": "a calculation that gave no result", "of": {"calculation": "magnetocrystalline anisotropy", "settings": {"functional": "r2SCAN", "self-consistent": false}}, "method": {"name": "magnetocrystalline anisotropy, for the crystal as relaxed in r²SCAN+U (U = 1 eV on V)", "program": "dft"}, "notes": ["The remaining notes are on the crystal's structure and ground state.", "r²SCAN+U can choose the wrong magnetic order, or give one to a crystal that really has none.", "A U can give moments to a compound with one d electron that really has none, as it does the metal SrVO₃, and VO₂, whose ions really pair.", "With a U, an order of the d orbitals can distort a crystal far more than it really does."], "structure": {"cell": {"a": 5.052, "b": 6.657, "c": 7.128, "alpha": 74.45, "beta": 69.31, "gamma": 68.86}, "sites": [["In", "1a", 0, 0, 0], ["In", "1b", 0, 0, 0.5], ["V", "2i", 0.2678, 0.3613, 0.0925], ["V", "2i", 0.2709, 0.3754, 0.5883], ["O", "2i", 0.1614, 0.4253, 0.3444], ["O", "2i", 0.1732, 0.4221, 0.8598], ["O", "2i", 0.1774, 0.1173, 0.6767], ["O", "2i", 0.208, 0.1083, 0.1708], ["O", "2i", 0.3474, 0.6965, 0.493], ["O", "2i", 0.3558, 0.7012, 0.9819]], "relaxed_in": "r²SCAN+U (U = 1 eV on V)", "starting_structure": "a calculated one from the Alexandria database"}, "ground_state": {"method": "r²SCAN+U", "program": "dft", "energy_above_hull_meV_per_atom": 32, "magnetic_order": "antiferromagnetic", "kind_of_order_is_decided_in_this_method": false}, "notes_on_the_results": {"notes": ["The anisotropy is not settled, since second variation couldn't be solved, and self-consistent runs alone aren't made for an order of so low a symmetry. The finest k-mesh has 80 points, with a smearing of 0.05 eV.", "The remaining notes are on the crystal's structure and ground state.", "The crystal's relaxation began in space group C2/m with 9 atoms in the primitive cell, and didn't keep that symmetry.", "Against the structure on which the magnetic orders were first compared, the lowest one's relaxation shifts atoms by up to 0.08 Å."]}, "run_times": {"this_calculation": ["r²SCAN single point with force-theorem magnetic anisotropy, stopped by an error (18 atoms, 60 k-points, spin-polarised): 63 s on 16 vCPUs (AMD EPYC).", "r²SCAN single point, 2 runs (18 atoms, spin-polarised): 20 s (60 k-points) and 42 s (80 k-points) on 16 vCPUs (AMD EPYC).", "pymatgen, Ewald sums of magnetic dipoles: 1 s on 4 vCPUs (AMD EPYC).", "Together these used 33 vCPU-minutes."]}}